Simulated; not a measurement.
{"what": "The least recoil energy that knocks AlCl off a surface, as in sputtering and in the ion step of plasma atomic layer etching", "surface": "bare Al(111), then modified (added Cl: 4 in the cell, or 4.8 per nm²)", "kick": "It's given to the group AlCl, led by its Al, with ligands that it shared with its neighbours, along the outward normal. All its atoms get the same velocity, whereas a real collision usually hits one. Of a recoil of the Al alone, only 43% would be the motion of the group as a whole, so its threshold could be quite different.", "series": "Other records change the material, its ending, the modifier, its coverage, the kicked atoms or the angle.", "method": "Born–Oppenheimer molecular dynamics in plane-wave PAW DFT, with r²SCAN in VASP, a cutoff of 400 eV and no dipole correction. It has a shifted 2×2 mesh, Gaussian smearing of 0.2 eV, whose free energy it follows, and the PAW files Al and Cl.", "search": "The kicked atoms are given one common velocity, and the rest start still, at 0 K. Velocity Verlet moves them on VASP's forces, with no thermostat and a time step that keeps each move under about 0.1 Å. As bonds stretch, the electrons are solved again from spin-polarised starts, and a lower state is taken. A trial near the threshold then goes back to about where that state became the lower. The energy that it still gains is added to the outward motion of the kicked atoms and their ligands. A trial ends once the leading atom has turned back, or has come clear, with whatever it carries, by 2.5 Å more than the covalent radii's sum and at least 4 Å, or by 0.8 Å less once it's over the whole slab and pulled by under 0.2 eV/Å. One that does neither in 1.6 ps or 700 steps, or that nears the slab's next image, counts as not leaving. One that is clear counts as leaving if it has energy to spare. That is its kinetic energy along the normal, less the binding that remains and the numerical drift of the total energy, of which a hot molecule, or one with atoms that weren't kicked, is charged only its rise's share. The binding comes from the slab and the fragment calculated apart, each neutral and as it stands. Kicks are tried until one that takes it off and one that doesn't lie within 6%. That assumes that a stronger kick never does less, which can fail where the atom runs into others or can take them with it. Where that seemed likely, a weaker kick was tried too.", "limits": "This is one site and one direction, and counts only the first flight. What leaves is taken to be neutral, and the electrons stay in their lowest state that was found. Their total spin is free to change, which a real flight may be too quick for, and would then cost more. There are no vibrations, which would spread the threshold, and no spin–orbit coupling, which would lower it for a heavy open-shell atom. It isn't the ion energy at which sputtering begins, since an ion passes on only part of its energy, and that has to be turned outwards.", "check_against_measurements": "Three thresholds in r²SCAN were checked against electron-beam damage. A threshold's largest part is the energy to free an atom, which was checked by 24 elements' cohesive energies, without zero-point or spin–orbit terms. In r²SCAN those are a mean of 0.36 eV (6%) off, and the differences between elements 0.51 eV (25%), of which 94% have the right sign. The three thresholds meet the marks that were set beforehand, but those differences miss theirs, of 20%, so a comparison between elemental solids is rough. Al's own cohesive energy is 3.61 eV, 6.5% over the measured one (Kittel, 2005). Its bonds to other elements weren't checked.", "slab": "Al₆₀Cl₄, over 83 Å². The slab was cut from the bulk crystal, with 5 atomic layers. The lowest 2 are held at the bulk's places. The modified layer is the lowest, in r²SCAN+rVV10 in our DFT code, of those that learned potentials proposed after 6,603 trial structures. A plasma leaves a layer that is less ordered, and often thicker. Its lattice is r²SCAN+rVV10's, from our DFT code. Its free atoms were relaxed in r²SCAN in VASP, to a largest force of 0.04 eV/Å.", "threshold_in_r²SCAN": {"eV": 4.93, "between_eV": [4.859, 5.005], "found": "as the middle of those two kicks, to within 1.5%", "the_Al_leaves_just_above_it_as": "Al₂Cl₄"}, "doubts": ["Some of these results are doubtful; see the notes after them."], "the_kicked_atoms": {"about": "In r²SCAN, before the kick. Bonds are judged by distance, up to 1.25 times the covalent radii's sum, but none is counted between a compound's cations, and only one for an H on a non-metal. Bader's charges scatter by about 0.1 e between like atoms.", "kicked_mass_Da": 62.4, "depth_of_the_Al_under_the_highest_atom_Å": 5.6, "bonds_to_the_rest_Å": {"Al–Al": [2.8, 2.81, 2.82, 2.85, 2.85, 2.85, 2.96, 2.96, 3.02], "Cl–Al": [2.17]}, "bonds_within_the_group_Å": {"Al–Cl": [2.75]}, "in_the_way": "Going straight, a kicked Al would pass 1.69 Å from Al 60. They're 3.91 Å apart at rest, and their covalent radii sum to 2.42. That atom is carried off too.", "Bader_charges_e": {"the_kicked_Al": 0.29, "the_whole_group": -0.55, "mean_of_the_atoms_that_hold_it": {"Al": 0.29}}}, "frozen_removal_energy": {"about": "The energy to take the kicked atoms far away with every atom frozen, theirs and the slab's, as single points on the r²SCAN structure. The slab and the free atoms are each neutral, and each the lowest that a few starting spins led to. The other methods start from r²SCAN's electronic states, and only rVV10 has long-range dispersion. Nothing relaxes, so it's more than a desorption energy.", "eV": {"r²SCAN": 5.09, "r²SCAN+rVV10": 5.35, "PBEsol": 5.12, "RPBE": 4.08}, "the_methods": "agree that it costs energy", "spread_eV": 1.27, "spread_%_of_r²SCAN's": 24.9, "moments_in_r²SCAN_μB": {"free AlCl": 0, "the slab that is left": 0.63}, "note": "The slab that is left has 0.6 μB in PBEsol and 0.6 μB in RPBE."}, "trials_in_r²SCAN": [{"kick_eV": 4.192, "outcome": "the Al turned back", "kicked_atoms_that_tore_off_the_Al": ["Cl"], "after_fs": 274, "steps_calculated": 77, "highest_rise_of_the_group's_centre_Å": 2.52, "drift_of_the_total_energy_%_of_the_kick": -1.5}, {"kick_eV": 4.718, "outcome": "the Al turned back", "kicked_atoms_that_tore_off_the_Al": ["Cl"], "after_fs": 283, "steps_calculated": 81, "highest_rise_of_the_group's_centre_Å": 2.89, "drift_of_the_total_energy_%_of_the_kick": -0.9}, {"kick_eV": 4.859, "outcome": "the Al turned back", "after_fs": 455, "steps_calculated": 126, "highest_rise_of_the_group's_centre_Å": 3.54, "drift_of_the_total_energy_%_of_the_kick": -1.4}, {"kick_eV": 5.005, "outcome": "Al₂Cl₄ leaves", "after_fs": 248, "steps_calculated": 73, "highest_rise_of_the_group's_centre_Å": 3.45, "kinetic_energy_along_the_normal_eV": 0.26, "binding_that_remains_eV": 0.24, "spare_eV": 0.06, "drift_of_the_total_energy_%_of_the_kick": -1.5}, {"kick_eV": 5.309, "outcome": "Al₂Cl₄ leaves, and is so stretched that it may come apart", "after_fs": 197, "steps_calculated": 61, "highest_rise_of_the_group's_centre_Å": 3.46, "kinetic_energy_along_the_normal_eV": 0.61, "binding_that_remains_eV": 0.21, "spare_eV": 0.44, "drift_of_the_total_energy_%_of_the_kick": -1.2}, {"kick_eV": 6.723, "outcome": "Al₂Cl₄ leaves", "after_fs": 225, "steps_calculated": 85, "highest_rise_of_the_group's_centre_Å": 5.86, "kinetic_energy_along_the_normal_eV": 0.98, "binding_that_remains_eV": 0.15, "spare_eV": 0.89, "gained_by_changes_of_spin_state_eV": 0.02, "drift_of_the_total_energy_%_of_the_kick": -1.0}, {"kick_eV": 7.427, "outcome": "Al₂Cl₄ leaves", "after_fs": 217, "steps_calculated": 90, "highest_rise_of_the_group's_centre_Å": 6.24, "kinetic_energy_along_the_normal_eV": 1.22, "binding_that_remains_eV": 0.14, "spare_eV": 1.13, "drift_of_the_total_energy_%_of_the_kick": -0.9}], "the_slowest_flight_that_left": {"about": "In r²SCAN, after the kick of 5.005 eV. The rise, the kinetic energy and the pull are along the normal, for the centre of mass of the kicked atoms with any ligands that hung on them, less any that have broken away. Their moment is that within the PAW spheres, which hold only part of it.", "columns": ["fs", "rise_Å", "kinetic_energy_eV", "the_cell's_potential_energy_eV", "pull_back_eV_per_Å", "moment_μB"], "rows": [[14.52, 0.56, 4.43, 0.5, 1.73, 0.0], [29.34, 1.07, 3.3, 1.39, 2.7, 0.0], [45.73, 1.54, 1.96, 2.27, 2.83, 0.0], [70.41, 2.03, 0.85, 2.75, 1.49, 0.0], [107.65, 2.52, 0.36, 3.12, 0.99, 0.0], [205.04, 3.02, 0.13, 4.05, -1.68, 0.0]], "hardest_pull_eV_per_Å": 2.97, "at_a_rise_of_Å": 1.31, "as_Al₂Cl₄_comes_clear": {"angle_from_the_normal_deg": 10, "kinetic_energy_of_its_sideways_motion_eV": 0.01, "kinetic_energy_of_its_rotation_and_vibration_eV": 1.05, "kinetic_energy_of_the_slab_eV": 0.14, "largest_move_of_an_atom_of_the_slab_Å": 0.21}}, "tests_of_the_method": {"The frozen removal energy in r²SCAN on a shifted 4×4 mesh": {"eV": 5.17, "difference_eV": 0.08, "difference_%": 1.5}}, "structure": {"about": "In Å, with atoms counted from 0.", "cell": [[9.77, 0.0, 0.0], [-4.885, 8.461, 0.0], [0.0, 0.0, 29.0]], "symbols": ["Al", "Al", "Al", "Al", "Al", "Al", "Al", "Al", "Al", "Al", "Al", "Al", "Al", "Al", "Al", "Al", "Al", "Al", "Al", "Al", "Al", "Al", "Al", "Al", "Al", "Al", "Al", "Al", "Al", "Al", "Al", "Al", "Al", "Al", "Al", "Al", "Al", "Al", "Al", "Al", "Al", "Al", "Al", "Al", "Al", "Al", "Al", "Al", "Al", "Al", "Al", "Al", "Al", "Al", "Al", "Al", "Al", "Al", "Al", "Cl", "Al", "Cl", "Cl", "Cl"], "positions": [[-1.628, 2.82, 2.0], [-1.628, 5.64, 2.0], [-4.071, 7.051, 2.0], [0.814, 1.41, 2.0], [0.814, 4.23, 2.0], [3.256, 0.0, 2.0], [3.256, 2.82, 2.0], [3.256, 5.64, 2.0], [0.814, 7.051, 2.0], [5.699, 1.41, 2.0], [5.699, 4.23, 2.0], [8.141, 0.0, 2.0], [-0.814, 1.41, 4.303], [-0.814, 4.23, 4.303], [-3.256, 5.64, 4.303], [1.628, 0.0, 4.303], [1.628, 2.82, 4.303], [-0.814, 7.051, 4.303], [4.071, 1.41, 4.303], [4.071, 4.23, 4.303], [1.628, 5.64, 4.303], [6.513, 0.0, 4.303], [6.513, 2.82, 4.303], [4.071, 7.051, 4.303], [-0.019, -0.008, 6.681], [-0.006, 2.813, 6.673], [-2.456, 4.217, 6.669], [-2.45, 7.026, 6.697], [2.426, 1.391, 6.677], [-0.011, 5.62, 6.657], [4.888, -0.019, 6.697], [4.886, 2.793, 6.672], [2.416, 4.217, 6.687], [2.431, 7.041, 6.696], [7.326, 1.396, 6.718], [4.867, 5.614, 6.679], [-4.09, 7.033, 9.06], [0.804, 1.41, 9.035], [-1.621, 2.835, 9.055], [-1.634, 5.596, 9.066], [3.248, -0.025, 9.03], [0.783, 4.235, 9.11], [0.804, 6.999, 9.054], [5.702, 1.405, 9.051], [3.252, 2.818, 9.045], [3.248, 5.624, 9.103], [8.16, -0.018, 9.086], [5.678, 4.215, 9.05], [1.615, 0.044, 11.376], [-0.815, 1.439, 11.37], [-0.835, 7.071, 11.34], [6.507, -0.013, 11.364], [-3.253, 5.659, 11.357], [1.649, 2.824, 11.346], [1.64, 5.641, 11.525], [4.081, 1.416, 11.358], [4.121, 4.229, 11.568], [4.082, 7.075, 11.564], [6.534, 2.806, 11.358], [4.104, 7.361, 14.321], [3.116, 5.593, 15.093], [7.841, -2.886, 17.171], [1.15, 5.514, 14.142], [4.226, 3.907, 14.297]], "held_atoms": [0, 1, 2, 3, 4, 5, 6, 7, 8, 9, 10, 11, 12, 13, 14, 15, 16, 17, 18, 19, 20, 21, 22, 23], "kicked_atoms": [56, 63], "direction_of_the_kick": [0, 0, 1], "moves_of_over_0.2_Å_by_the_end_of_the_trial_at_5.005_eV": {"Al 43": [-0.03, 0.09, 0.18], "Al 51": [-0.04, 0.05, 0.2], "Al 56": [1.29, -1.69, 4.27], "Cl 59": [0.51, -0.16, 1.67], "Al 60": [-0.24, 0.47, 1.46], "Cl 61": [-1.07, 1.62, 1.02], "Cl 62": [0.26, -0.76, 1.55], "Cl 63": [0.18, -0.09, 2.83]}}, "notes_on_the_results": {"doubts": ["A kick of 4.192 eV already tears Cl off the Al, which stays. So the kick that the Al needs doesn't show how strongly it's held."]}, "run_times": ["r²SCAN relaxation in VASP (64 atoms): 943 s on 32 vCPUs (Intel Xeon).", "single point in VASP (r²SCAN), 8 runs (58 to 64 atoms): 165 to 1,644 s each on 32 vCPUs (AMD EPYC, Intel Xeon).", "single points of a free atom or molecule in VASP, in several spin states (r²SCAN), 5 runs (2 to 6 atoms): 36 to 142 s each on 16 vCPUs (AMD EPYC, Intel Xeon).", "a leg of a r²SCAN trajectory in VASP, 8 runs (64 atoms): 1,826 to 5,359 s each on 32 vCPUs (AMD EPYC, Intel Xeon).", "single points in VASP (r²SCAN, r²SCAN+rVV10, PBEsol, RPBE), 2 runs (62 to 64 atoms): 241 to 1,093 s each on 32 vCPUs (AMD EPYC, Intel Xeon).", "single points of a free atom or molecule in VASP, in several spin states (r²SCAN, r²SCAN+rVV10, PBEsol, RPBE) (2 atoms): 47 s on 16 vCPUs (AMD EPYC).", "r²SCAN single point in VASP, with Bader's charges by critic2 (64 atoms): 200 s on 32 vCPUs (AMD EPYC)."]}